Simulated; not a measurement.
{"formula": "Nb2O5", "space_group": "P2_12_12_1", "property": "infrared spectrum", "method": {"name": "r²SCAN, from the harmonic vibrations at Γ and the Born charges", "program": "dft", "known_error": "In our tests of r²SCAN on 200 measured infrared and Raman lines of 41 crystals, half of the frequencies were within 1.6% and nine in ten within 7%, soft ones worst, but no intensity was compared with a measurement."}, "notes": ["By symmetry, the optical modes are 21A, seen in Raman spectra alone; and 20B1 + 20B2 + 20B3, seen in both Raman and infrared spectra.", "Only a few kinds of bond are examined in naming a mode's motion, so it may also stretch others.", "The lines are at their harmonic, transverse frequencies. Stability away from Γ wasn't calculated. Intensities are areas, averaged over directions and for a mole of the formula as it's written. A relative one has the largest as 100, and is null where symmetry forbids the line. Brackets give the direction of the field that is absorbed. Only the main shares of the kinetic energy are given.", "The remaining notes are on the crystal's structure and ground state.", "In a wide-gap oxide of Ti, V, Nb, Ta, Mo or W, the gap in r²SCAN is typically 0 to 15% below the measured edge of absorption, by our tests."], "caution": "The crystal's structure or ground state is in some doubt; see the notes after the results.", "values": {"infrared_active_lines": 60, "strongest_line_cm-1": 543, "its_intensity_km_per_mol": 2305, "total_intensity_km_per_mol": 13206, "highest_polar_longitudinal_frequency_cm-1": 968, "lines": [{"frequency_cm-1": 49, "symmetry": "A", "relative_intensity": null, "raman_active": true, "kinetic_energy": "Nb 75%, O 25%"}, {"frequency_cm-1": 73, "symmetry": "A", "relative_intensity": null, "raman_active": true, "kinetic_energy": "Nb 65%, O 35%"}, {"frequency_cm-1": 90, "symmetry": "B3 (∥ a)", "relative_intensity": 0, "raman_active": true, "kinetic_energy": "O 74%, Nb 26%"}, {"frequency_cm-1": 94, "symmetry": "B1 (∥ c)", "relative_intensity": 0, "raman_active": true, "kinetic_energy": "Nb 58%, O 42%"}, {"frequency_cm-1": 103, "symmetry": "A", "relative_intensity": null, "raman_active": true, "kinetic_energy": "O 63%, Nb 37%"}, {"frequency_cm-1": 103, "symmetry": "B1 (∥ c)", "relative_intensity": 0, "raman_active": true, "kinetic_energy": "Nb 73%, O 27%"}, {"frequency_cm-1": 104, "symmetry": "B2 (∥ b)", "relative_intensity": 0, "raman_active": true, "kinetic_energy": "Nb 75%, O 25%"}, {"frequency_cm-1": 105, "symmetry": "B2 (∥ b)", "relative_intensity": 0, "raman_active": true, "kinetic_energy": "Nb 58%, O 42%"}, {"frequency_cm-1": 129, "symmetry": "A", "relative_intensity": null, "raman_active": true, "kinetic_energy": "Nb 80%, O 20%"}, {"frequency_cm-1": 137, "symmetry": "B3 (∥ a)", "relative_intensity": 1, "raman_active": true, "kinetic_energy": "Nb 76%, O 24%"}, {"frequency_cm-1": 142, "symmetry": "B2 (∥ b)", "relative_intensity": 15, "raman_active": true, "kinetic_energy": "Nb 67%, O 33%"}, {"frequency_cm-1": 146, "symmetry": "B3 (∥ a)", "relative_intensity": 19, "raman_active": true, "kinetic_energy": "Nb 66%, O 34%"}, {"frequency_cm-1": 165, "symmetry": "A", "relative_intensity": null, "raman_active": true, "kinetic_energy": "Nb 65%, O 35%"}, {"frequency_cm-1": 170, "symmetry": "B1 (∥ c)", "relative_intensity": 2, "raman_active": true, "kinetic_energy": "O 56%, Nb 44%"}, {"frequency_cm-1": 173, "symmetry": "B2 (∥ b)", "relative_intensity": 0, "raman_active": true, "kinetic_energy": "O 65%, Nb 35%"}, {"frequency_cm-1": 180, "symmetry": "A", "relative_intensity": null, "raman_active": true, "kinetic_energy": "O 51%, Nb 49%"}, {"frequency_cm-1": 180, "symmetry": "B1 (∥ c)", "relative_intensity": 5, "raman_active": true, "kinetic_energy": "O 51%, Nb 49%"}, {"frequency_cm-1": 184, "symmetry": "B3 (∥ a)", "relative_intensity": 0, "raman_active": true, "kinetic_energy": "O 71%, Nb 29%"}, {"frequency_cm-1": 185, "symmetry": "B2 (∥ b)", "relative_intensity": 17, "raman_active": true, "kinetic_energy": "Nb 58%, O 42%"}, {"frequency_cm-1": 194, "symmetry": "A", "relative_intensity": null, "raman_active": true, "kinetic_energy": "O 93%"}, {"frequency_cm-1": 205, "symmetry": "B3 (∥ a)", "relative_intensity": 8, "raman_active": true, "kinetic_energy": "O 62%, Nb 38%"}, {"frequency_cm-1": 210, "symmetry": "B1 (∥ c)", "relative_intensity": 0, "raman_active": true, "kinetic_energy": "O 76%, Nb 24%"}, {"frequency_cm-1": 220, "symmetry": "B3 (∥ a)", "relative_intensity": 0, "raman_active": true, "kinetic_energy": "O 61%, Nb 39%"}, {"frequency_cm-1": 221, "symmetry": "A", "relative_intensity": null, "raman_active": true, "kinetic_energy": "O 53%, Nb 47%"}, {"frequency_cm-1": 226, "symmetry": "B2 (∥ b)", "relative_intensity": 0, "raman_active": true, "kinetic_energy": "O 74%, Nb 26%"}, {"frequency_cm-1": 229, "symmetry": "B3 (∥ a)", "relative_intensity": 21, "raman_active": true, "kinetic_energy": "O 57%, Nb 43%"}, {"frequency_cm-1": 233, "symmetry": "B1 (∥ c)", "relative_intensity": 11, "raman_active": true, "kinetic_energy": "O 66%, Nb 34%"}, {"frequency_cm-1": 237, "symmetry": "B2 (∥ b)", "relative_intensity": 0, "raman_active": true, "kinetic_energy": "O 74%, Nb 26%"}, {"frequency_cm-1": 252, "symmetry": "A", "relative_intensity": null, "raman_active": true, "kinetic_energy": "O 81%, Nb 19%"}, {"frequency_cm-1": 255, "symmetry": "B1 (∥ c)", "relative_intensity": 23, "raman_active": true, "kinetic_energy": "O 80%, Nb 20%"}, {"frequency_cm-1": 274, "symmetry": "B1 (∥ c)", "relative_intensity": 0, "raman_active": true, "kinetic_energy": "O 86%"}, {"frequency_cm-1": 275, "symmetry": "B2 (∥ b)", "relative_intensity": 1, "raman_active": true, "kinetic_energy": "O 74%, Nb 26%"}, {"frequency_cm-1": 286, "symmetry": "B3 (∥ a)", "relative_intensity": 0, "raman_active": true, "kinetic_energy": "O 77%, Nb 23%"}, {"frequency_cm-1": 287, "symmetry": "A", "relative_intensity": null, "raman_active": true, "kinetic_energy": "O 92%"}, {"frequency_cm-1": 293, "symmetry": "A", "relative_intensity": null, "raman_active": true, "kinetic_energy": "O 70%, Nb 30%"}, {"frequency_cm-1": 296, "symmetry": "B2 (∥ b)", "relative_intensity": 3, "raman_active": true, "kinetic_energy": "O 72%, Nb 28%"}, {"frequency_cm-1": 298, "symmetry": "B3 (∥ a)", "relative_intensity": 0, "raman_active": true, "kinetic_energy": "O 71%, Nb 29%"}, {"frequency_cm-1": 304, "symmetry": "B2 (∥ b)", "relative_intensity": 0, "raman_active": true, "kinetic_energy": "O 97%"}, {"frequency_cm-1": 307, "symmetry": "B1 (∥ c)", "relative_intensity": 0, "raman_active": true, "kinetic_energy": "O 62%, Nb 38%"}, {"frequency_cm-1": 336, "symmetry": "B3 (∥ a)", "relative_intensity": 5, "raman_active": true, "kinetic_energy": "O 75%, Nb 25%"}, {"frequency_cm-1": 338, "symmetry": "B1 (∥ c)", "relative_intensity": 28, "raman_active": true, "kinetic_energy": "O 79%, Nb 21%"}, {"frequency_cm-1": 363, "symmetry": "A", "relative_intensity": null, "raman_active": true, "kinetic_energy": "O 94%"}, {"frequency_cm-1": 364, "symmetry": "B3 (∥ a)", "relative_intensity": 5, "raman_active": true, "kinetic_energy": "O 89%"}, {"frequency_cm-1": 371, "symmetry": "B1 (∥ c)", "relative_intensity": 14, "raman_active": true, "kinetic_energy": "O 68%, Nb 32%"}, {"frequency_cm-1": 375, "symmetry": "B2 (∥ b)", "relative_intensity": 9, "raman_active": true, "kinetic_energy": "O 93%"}, {"frequency_cm-1": 378, "symmetry": "A", "relative_intensity": null, "raman_active": true, "kinetic_energy": "O 98%"}, {"frequency_cm-1": 391, "symmetry": "B2 (∥ b)", "relative_intensity": 2, "raman_active": true, "kinetic_energy": "O 88%"}, {"frequency_cm-1": 391, "symmetry": "B1 (∥ c)", "relative_intensity": 1, "raman_active": true, "kinetic_energy": "O 93%"}, {"frequency_cm-1": 415, "symmetry": "B3 (∥ a)", "relative_intensity": 3, "raman_active": true, "kinetic_energy": "O 94%"}, {"frequency_cm-1": 434, "symmetry": "A", "relative_intensity": null, "raman_active": true, "kinetic_energy": "O 85%"}, {"frequency_cm-1": 440, "symmetry": "B3 (∥ a)", "relative_intensity": 1, "raman_active": true, "kinetic_energy": "O 80%, Nb 20%"}, {"frequency_cm-1": 452, "symmetry": "B1 (∥ c)", "relative_intensity": 7, "raman_active": true, "kinetic_energy": "O 65%, Nb 35%", "motion": "stretches Nb–O"}, {"frequency_cm-1": 458, "symmetry": "B2 (∥ b)", "relative_intensity": 50, "raman_active": true, "kinetic_energy": "O 77%, Nb 23%", "motion": "stretches Nb–O"}, {"frequency_cm-1": 468, "symmetry": "B1 (∥ c)", "relative_intensity": 2, "raman_active": true, "kinetic_energy": "O 85%, Nb 15%"}, {"frequency_cm-1": 472, "symmetry": "B2 (∥ b)", "relative_intensity": 42, "raman_active": true, "kinetic_energy": "O 86%", "motion": "stretches Nb–O"}, {"frequency_cm-1": 474, "symmetry": "A", "relative_intensity": null, "raman_active": true, "kinetic_energy": "O 72%, Nb 28%", "motion": "stretches Nb–O"}, {"frequency_cm-1": 476, "symmetry": "B3 (∥ a)", "relative_intensity": 0, "raman_active": true, "kinetic_energy": "O 71%, Nb 29%"}, {"frequency_cm-1": 492, "symmetry": "A", "relative_intensity": null, "raman_active": true, "kinetic_energy": "O 84%, Nb 16%", "motion": "stretches Nb–O"}, {"frequency_cm-1": 493, "symmetry": "B2 (∥ b)", "relative_intensity": 5, "raman_active": true, "kinetic_energy": "O 83%, Nb 17%"}, {"frequency_cm-1": 543, "symmetry": "B3 (∥ a)", "relative_intensity": 100, "raman_active": true, "kinetic_energy": "O 96%", "motion": "stretches Nb–O"}, {"frequency_cm-1": 547, "symmetry": "A", "relative_intensity": null, "raman_active": true, "kinetic_energy": "O 90%", "motion": "stretches Nb–O"}, {"frequency_cm-1": 552, "symmetry": "B1 (∥ c)", "relative_intensity": 41, "raman_active": true, "kinetic_energy": "O 93%", "motion": "stretches Nb–O"}, {"frequency_cm-1": 570, "symmetry": "B2 (∥ b)", "relative_intensity": 0, "raman_active": true, "kinetic_energy": "O 87%", "motion": "stretches Nb–O"}, {"frequency_cm-1": 591, "symmetry": "A", "relative_intensity": null, "raman_active": true, "kinetic_energy": "O 89%", "motion": "stretches Nb–O"}, {"frequency_cm-1": 595, "symmetry": "B3 (∥ a)", "relative_intensity": 2, "raman_active": true, "kinetic_energy": "O 89%", "motion": "stretches Nb–O"}, {"frequency_cm-1": 602, "symmetry": "B1 (∥ c)", "relative_intensity": 14, "raman_active": true, "kinetic_energy": "O 76%, Nb 24%", "motion": "stretches Nb–O"}, {"frequency_cm-1": 623, "symmetry": "B3 (∥ a)", "relative_intensity": 0, "raman_active": true, "kinetic_energy": "O 80%, Nb 20%", "motion": "stretches Nb–O"}, {"frequency_cm-1": 625, "symmetry": "B1 (∥ c)", "relative_intensity": 26, "raman_active": true, "kinetic_energy": "O 87%", "motion": "stretches Nb–O"}, {"frequency_cm-1": 635, "symmetry": "B2 (∥ b)", "relative_intensity": 6, "raman_active": true, "kinetic_energy": "O 91%", "motion": "stretches Nb–O"}, {"frequency_cm-1": 648, "symmetry": "A", "relative_intensity": null, "raman_active": true, "kinetic_energy": "O 88%", "motion": "stretches Nb–O"}, {"frequency_cm-1": 686, "symmetry": "B3 (∥ a)", "relative_intensity": 23, "raman_active": true, "kinetic_energy": "O 80%, Nb 20%", "motion": "stretches Nb–O"}, {"frequency_cm-1": 692, "symmetry": "B2 (∥ b)", "relative_intensity": 7, "raman_active": true, "kinetic_energy": "O 82%, Nb 18%", "motion": "stretches Nb–O"}, {"frequency_cm-1": 715, "symmetry": "A", "relative_intensity": null, "raman_active": true, "kinetic_energy": "O 85%, Nb 15%", "motion": "stretches Nb–O"}, {"frequency_cm-1": 731, "symmetry": "B1 (∥ c)", "relative_intensity": 32, "raman_active": true, "kinetic_energy": "O 83%, Nb 17%", "motion": "stretches Nb–O"}, {"frequency_cm-1": 826, "symmetry": "B1 (∥ c)", "relative_intensity": 2, "raman_active": true, "kinetic_energy": "O 96%", "motion": "stretches Nb–O"}, {"frequency_cm-1": 865, "symmetry": "B3 (∥ a)", "relative_intensity": 2, "raman_active": true, "kinetic_energy": "O 94%", "motion": "stretches Nb–O"}, {"frequency_cm-1": 905, "symmetry": "A", "relative_intensity": null, "raman_active": true, "kinetic_energy": "O 96%", "motion": "stretches Nb–O"}, {"frequency_cm-1": 913, "symmetry": "B2 (∥ b)", "relative_intensity": 1, "raman_active": true, "kinetic_energy": "O 91%", "motion": "stretches Nb–O"}, {"frequency_cm-1": 914, "symmetry": "B3 (∥ a)", "relative_intensity": 12, "raman_active": true, "kinetic_energy": "O 90%", "motion": "stretches Nb–O"}, {"frequency_cm-1": 926, "symmetry": "B2 (∥ b)", "relative_intensity": 0, "raman_active": true, "kinetic_energy": "O 94%", "motion": "stretches Nb–O"}, {"frequency_cm-1": 932, "symmetry": "B1 (∥ c)", "relative_intensity": 0, "raman_active": true, "kinetic_energy": "O 97%", "motion": "stretches Nb–O"}]}, "structure": {"cell": {"a": 5.068, "b": 7.406, "c": 10.91}, "sites": [["Nb", "4a", 0.0796, 0.052, 0.2429], ["Nb", "4a", 0.1646, 0.5891, 0.9549], ["O", "4a", 0.0141, -0.0144, 0.4144], ["O", "4a", 0.0583, 0.3087, 0.5464], ["O", "4a", 0.1034, 0.0108, 0.6849], ["O", "4a", 0.1373, 0.6142, 0.3907], ["O", "4a", 0.1161, 0.3027, 0.2927]], "relaxed_in": "r²SCAN", "starting_structure": "a calculated one from the Materials Project"}, "ground_state": {"method": "r²SCAN", "program": "dft", "energy_above_hull_meV_per_atom": 66, "magnetic_order": "none"}, "notes_on_the_results": {"notes": ["The Born charges, as means over directions and each element's atoms, are 6.53 for Nb and −2.61 for O. A line's dipole needn't follow from the mean Born charges, since their principal values run from 4.64 to 8.76 for Nb and from −6.04 to −0.72 for O.", "The remaining notes are on the crystal's structure and ground state.", "The crystal's relaxation moved far from the starting structure.", "The crystal lies 66 meV per atom above another structure of this formula, a measured one (COD 1528678) in space group C2/c."]}, "run_times": {"this_property": ["r²SCAN DFPT Γ-point phonons, permittivity and Born charges with their ground state (28 atoms, 45 k-points, further k-points of its own for the field's response): 99 s on 16 vCPUs (AMD EPYC)."]}}